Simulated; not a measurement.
{"formula": "Mg2GaAl", "space_group": "C2/m", "property": "electric field gradients and quadrupole couplings", "method": {"name": "r²SCAN", "program": "dft", "known_error": "In our tests on 74 crystals, 83 quadrupole couplings of various elements lay typically 10% from the measured ones, and within 25% four times in five, though small ones can be far off."}, "notes": ["The gradients are for atoms at rest. Vzz is the tensor's principal value of largest size. A coupling is the size of eQVzz/h, for the isotope's tabulated quadrupole moment Q (Stone, IAEA, INDC(NDS)-0833, 2021). A site's number counts its element's sites in the structure's order."], "caution": "Some of these results are doubtful; see the notes after them.", "values": {"sites": {"Mg1": {"Vzz_1e21_V_per_m2": 0.46, "asymmetry": 0.53, "isotope": "25Mg", "quadrupole_coupling_size_MHz": 2.2, "highest_NQR_line_MHz": 0.629}, "Mg2": {"Vzz_1e21_V_per_m2": -0.23, "asymmetry": 0.17, "isotope": "25Mg", "quadrupole_coupling_size_MHz": 1.12, "highest_NQR_line_MHz": 0.333}, "Mg3": {"Vzz_1e21_V_per_m2": -0.04}, "Ga": {"Vzz_1e21_V_per_m2": -3.14, "asymmetry": 0.38, "isotope": "69Ga", "quadrupole_coupling_size_MHz": 13.0, "highest_NQR_line_MHz": 6.64}, "Al": {"Vzz_1e21_V_per_m2": -0.46, "asymmetry": 0.14, "Vzz_axis": "at 85° to its shortest bond (to Al)", "isotope": "27Al", "quadrupole_coupling_size_MHz": 1.64, "highest_NQR_line_MHz": 0.49}}}, "structure": {"cell": {"a": 9.353, "b": 4.234, "c": 8.526, "beta": 117.77}, "sites": [["Mg", "2a", 0, 0, 0], ["Mg", "2c", 0, 0, 0.5], ["Mg", "4i", 0.4866, 0, 0.2423], ["Ga", "4i", 0.2538, 0, 0.8606], ["Al", "4i", 0.2483, 0, 0.3814]], "relaxed_in": "r²SCAN", "starting_structure": "a calculated one from the Alexandria database"}, "ground_state": {"method": "r²SCAN", "program": "dft", "energy_above_hull_meV_per_atom": 55, "magnetic_order": "none"}, "notes_on_the_results": {"notes": ["By Löwdin's projections, Al's p orbital along the axis of Vzz holds 1.11 electrons, and the two across it 0.85 each on average. These counts move charge from anions to cations, so they compare only between sites with like neighbours, and to about 0.03 electron. In our tests such counts followed large changes of a gradient, but not always those of about 10%.", "At Mg1, Mg2, Mg3 and Ga, a coarser mesh of k-points may change the gradient by up to a quarter, or by 0.04 × 10²¹ V/m² where it is small.", "At Mg3 the asymmetry comes out as 0.24, and 25Mg's coupling and highest NQR line as 0.175 and 0.052 MHz. Only Vzz is given as a value, and it shows only that the gradient is near zero, since in a metal so small a one may be mostly the k-mesh's noise."]}, "run_times": {"this_property": ["r²SCAN single point with electric field gradients, 2 runs (8 atoms): 11 s (1,344 k-points) and 18 s (2,880 k-points) on 16 vCPUs (AMD EPYC).", "r²SCAN single point (8 atoms, 576 k-points): 8 s on 16 vCPUs (AMD EPYC).", "Together these used 9.9 vCPU-minutes."]}}